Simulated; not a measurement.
{"formula": "Sc3AuSi3", "space_group": "C2/m", "property": "optical response and colour of a metal", "method": {"name": "r²SCAN", "program": "dft", "known_error": "In our tests on 21 metals, its reflectance near 633 nm missed the measured one by 4 percentage points in the median, but by 19 to 28 in copper, TiN and AuAl₂, and in an earlier test by 38 in VN."}, "notes": ["The spectrum is that of independent particles, without local fields or spin–orbit coupling. The free electrons' damping isn't calculated, but taken as 0.1 eV. The transitions between bands are smeared by 0.1 eV, and their lifetimes, which would smooth peaks and dips, are left out.", "A reflectance is a flat surface's at normal incidence, and the colour is that of its mirror reflection in daylight. They and ε are means over polarisations. The film is free-standing and has that mean ε, and the sunlight is AM1.5G. The sphere is far smaller than the wavelength, and a value for a range is a mean over photon energy. The dip is the lowest clear local minimum from 390 to 750 nm, and its place is only rough.", "The lowest plasmon is taken as the first energy at which ε₁ rises through zero with an ε₂ under 2, or under 5 if that zero is sharp. The strongest peak of energy loss can lie far higher. Over 8 eV ε₁ often grazes zero, so the plasmon can be many eV wide, and another zero could have counted. Its energy hasn't been tested against measurement."], "caution": "The crystal's structure or ground state is in some doubt; see the notes after the results.", "structure": {"cell": {"a": 10.019, "b": 4.086, "c": 13.02, "beta": 109.7}, "sites": [["Sc", "4i", 0.0226, 0, 0.3726], ["Sc", "4i", 0.1054, 0, 0.9261], ["Sc", "4i", 0.2359, 0, 0.2182], ["Au", "4i", 0.2608, 0, 0.6119], ["Si", "4i", 0.3775, 0, 0.4544], ["Si", "4i", 0.3862, 0, 0.9257], ["Si", "4i", 0.4819, 0, 0.7768]], "relaxed_in": "r²SCAN", "starting_structure": "a calculated one from the Alexandria database"}, "values": {"unscreened_plasma_energy_of_free_electrons_eV": 2.17, "least_unscreened_plasma_energy_over_polarisations_eV": 1.89, "polarisation_of_plasmon_and_onset": "in the direction in which the crystal conducts best", "lowest_plasmon_eV": 15.56, "interband_onset_eV": null, "reflectance_percent": {"450 nm": 48, "550 nm": 48, "633 nm": 46, "650 nm": 46}, "permittivity_at_633_nm": {"ε1": 7.2, "ε2": 17}, "dip_in_reflectance": {"wavelength_nm": 740, "reflectance_percent": 44}, "interband_ε2": {"0.5 eV": 67, "0.75 eV": 51, "1 eV": 27, "1.25 eV": 16, "1.5 eV": 15, "2 eV": 17, "3 eV": 14, "5 eV": 10}, "colour_CIELAB": {"L*": 74, "a*": -1, "b*": -1, "C*": 1}, "sunlight_absorbed_by_an_opaque_piece_percent": 48, "daylight_through_a_10_nm_film_percent": 26, "width_of_hyperbolic_range_eV": 0.0, "absorption_of_a_small_sphere_in_water_um2_per_um3": {"400 to 700 nm": 14, "700 to 1350 nm": 6.8}, "mean_interband_ε2_from_800_to_2500_nm": 33}, "ground_state": {"method": "r²SCAN", "program": "dft", "energy_above_hull_meV_per_atom": 28, "magnetic_order": "none"}, "notes_on_the_results": {"notes": ["The free electrons' plasma energy is 2.17 eV (2.6 at 10° from c, 1.9 nearly perpendicular to the bc plane and 1.9 along b). The plasmon is given for light polarised in the direction in which the crystal conducts best. That polarisation's ε₁ first rises through zero at 1.42 eV, but with an ε₂ of 13 that is too damped to count as a plasmon. The lowest zero that is sharp, or has little loss, is the plasmon at 15.56 eV.", "For light polarised in the direction in which the crystal conducts best, the ε₂ of the transitions between bands is already over 1 at 0.3 eV, the lowest energy that is looked at, so no onset is given. A clear window, in which it stays under 1 just above the plasmon, is looked for only where the plasmon lies under 5 eV.", "At 633 nm, depending on the polarisation, the reflectance runs from 44 to 47%, a contrast of 3 points.", "The absorption of a small sphere of it in water has no strong, clear peak between 0.5 and 5 eV, but rises to 48 μm² per μm³ by 5 eV. The sphere's plasmon needs ε₁ near −3.5 and a small ε₂.", "From 0.3 eV, the lowest energy that is looked at, to 1.43 eV, ε₁ is negative for one polarisation and positive for another, and that is the widest of several such stretches. But to count as hyperbolic it has to be larger in size than ε₂ in both, and no such range is 0.05 eV wide. Within that stretch it comes nearest at 1.27 eV, where ε is −6.7 + 13i at 32° from c and 9.2 + 18i along b.", "The remaining notes are on the crystal's structure and ground state.", "Another structure of this formula, one built by analogy with a form of Sc₃PtSi₃, in space group Pnma, lies 23 meV per atom below the crystal."]}, "run_times": {"this_property": ["r²SCAN single point with independent-particle optics (14 atoms, 288 k-points, 144-point k-mesh for the optics, 170 bands, k·p interpolation between the k-points): 43 s on 16 vCPUs (AMD EPYC)."]}}